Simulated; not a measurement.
{"formula": "La2MgRu2", "space_group": "C2/c", "property": "orbital make-up of the electronic states", "method": {"name": "r²SCAN, with Löwdin's projections of the states", "program": "our DFT code", "known_error": "In our tests on 61 crystals, our DFT code and VASP agreed within 0.05 eV on a centre and 1 point on a share nine times in ten, but another choice of orbitals often changes a share by 10 to 60% of itself, and typically moves a centre by 0.1 eV, or by 0.3 for an early metal's d and 0.7 for a metal's p."}, "notes": ["Our DFT code projects the states on free atoms' orbitals, made orthogonal by Löwdin's method, and our own script averages over energy, so counts and shares are approximate.", "A shell's centre is the mean energy of the middle 80% of its filled states, over all its element's atoms, and its marks are the means around their 10% and 90% points. Its count includes its share of the bonds, so a formally empty shell has one too.", "Energies are from the Fermi level, and states are counted down to −12 eV, or −17 for La 5d. A shell may have gaps between its marks, so its centre is a mean and needn't be a level. Weight in a distant band can pull a mark far out, and the centre too.", "Densities of states are of both spins, and are converged to about 5%, except beside narrow peaks and in dips. Those at the Fermi level are averaged over about 0.1 eV, so beside a steep edge they take in its tail.", "The rest of the states lies in shells that aren't named, such as most elements' outer s, or in no orbital, as between the atoms. Most metals' empty p shells aren't projected on, so their neighbours' counts and shares take in part of that weight.", "The d shell of La is wide enough to take in part of the neighbours' states, so its weight in the filled states and at the Fermi level can be too high.", "The f shell of La is empty in the free atom, so its count is mixed in from other states, and its weight in the filled states and at the Fermi level depends much on the projection."], "values": {"filled_shells": {"La 5d": {"electrons_per_atom": 2.3, "centre_eV": -2.1, "lower_mark_eV": -3.5, "upper_mark_eV": -0.6}, "La 4f": {"electrons_per_atom": 0.3, "centre_eV": -1.58, "lower_mark_eV": -2.7, "upper_mark_eV": -0.5}, "Ru 4d": {"electrons_per_atom": 7.5, "centre_eV": -1.91, "lower_mark_eV": -3.0, "upper_mark_eV": -0.7}}, "states_at_the_fermi_level_per_eV_per_atom": 0.25, "mean_states_per_eV_per_atom_in_ranges_from_the_fermi_level": {"−1.5 to 0 eV": 1.04, "−0.3 to 0 eV": 0.34, "0 to 0.3 eV": 0.53, "0 to 1.5 eV": 0.69}, "shares_at_the_fermi_level_percent": {"La 5d": 35, "Ru 4d": 33, "La 4f": 3, "the rest": 28}, "states_at_the_fermi_level_per_eV_per_atom_of_its_element": {"La 5d": 0.22, "La 4f": 0.021, "Ru 4d": 0.21}}, "structure": {"cell": {"a": 10.898, "b": 5.352, "c": 8.379, "beta": 107.48}, "sites": [["La", "8f", 0.1517, 0.108, 0.1317], ["Mg", "4e", 0, 0.5747, 0.25], ["Ru", "8f", 0.1408, 0.3236, 0.5321]], "relaxed_in": "r²SCAN", "starting_structure": "a calculated one from the Alexandria database"}, "ground_state": {"method": "r²SCAN", "program": "our DFT code", "energy_above_hull_meV_per_atom": 27, "magnetic_order": "none"}, "notes_on_the_results": {"notes": ["Within 1.5 eV of the Fermi level the density of states, per eV and atom and averaged over about 0.1 eV, is highest (1.82) at −1.30 eV. Within 1.5 eV of the Fermi level it is lowest (0.23) at −0.05 eV."]}, "run_times": {"this_property": ["Our DFT code, r²SCAN single point with density of states (10 atoms, 320 k-points, 1,764-point k-mesh for the density of states): 56 s on 16 vCPUs (AMD EPYC)."]}}